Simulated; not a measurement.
{"material": "IrSn on diamond(110)", "family": "contacts to diamond", "design": {"semiconductor": "diamond", "face": "(110)", "contact": "IrSn", "termination": null}, "name": "IrSn on diamond(110)", "semiconductor": "diamond", "semiconductor_face": "(110)", "contact": "IrSn", "contact_structure": "relaxed from COD 1522618", "contact_space_group": "P6_3/mmc", "spin": "none, so any magnetic order is left out", "terminating_element": null, "segregated_element": null, "method": "Periodic cells of alternating semiconductor and contact, each with two interfaces and its own orientation of the contact, which takes the strain. The learned potential PET-MAD chose each cell's endings and arrangement. Our DFT code then relaxed all but the semiconductor's middle in r²SCAN (PAW, 480 eV). A barrier joins r²SCAN's Fermi level to the bulk's HSE06 band edges through the electrostatic potential in that middle, with spin–orbit coupling in the valence edge. It and the interface energy are means of the cell's two interfaces. The interface energy is against the bulk semiconductor and the strained contact, whose strain energy is the learned potential's, at the chemical potentials given, which are in the middle of any range that is left free, and against the pure element for any added atoms. That with no reservoir has each cell at the potentials that favour it least, of those that the two crystals allow. A relaxation has settled once its forces are under 0.12 eV/Å and the next step promises under 0.03 eV, or once they are under 0.35 eV/Å and two steps have gained under 0.03 eV.", "check_against_measurements": {"summary": "This method failed its comparison with measurements on such contacts. Against published hole barriers of 38 contacts on bare or terminated diamond, it was 0.62 eV off (root mean square), and 0.31 eV too high on average. The difference between two contacts or terminations was 0.66 eV off, which ties with the 0.67 eV of predicting none. Compounds and interface energies are unchecked. That comparison came before terminated faces were made to keep their order, and a rerun of most of those cases was no better. The calculated gap is 5.30 eV, against a measured 5.47 (as quoted by Baumann and Nemanich, Journal of Applied Physics 83, 2072, 1998). So these values are this method's, and aren't known to be a real contact's.", "properties": {}}, "notes": ["with one cell, the barrier is that of the arrangement found, and another search could give a different one", "every interface is clean and at 0 K; the search lets the outer 3 to 4 Å of each crystal mix, which for a reactive metal can take up most or all of the contact, as that may be only 11 Å thick", "the search is short and can miss the lowest arrangement, and the barriers have no image lowering or band bending", "the k-mesh is shifted to leave out the zone's centre, so states at a band's very edge aren't sampled; a negative barrier means that the Fermi level lies in the band, and its size is rough", "VASP supplied the band edges' small steps from the k-mesh to the true extrema, and the spin–orbit shift"], "caution": "Some of these results are doubtful; see the notes after them.", "electron_barrier_eV": 4.72, "hole_barrier_eV": 0.58, "hse06_band_gap_eV": 5.3, "interface_energy_J_per_m2": 4.3, "interface_energy_with_no_reservoir_J_per_m2": 4.48, "values_are": "means over the cells", "cells_without_a_result": 0, "barrier_standard_error_eV": 0.14, "barrier_standard_error_is": "from the 0.14 eV by which such a contact's cells usually scatter", "chemical_potentials_against_the_elements_eV": {"C": 0.0, "Ir": -0.32, "Sn": -0.32}, "cells": [{"contact_face": "(0001)", "contact_strains_percent": [3.1, -5.3], "area_angstrom2": 53.8, "formula": "C144Ir20Sn16", "electron_barrier_eV": 4.72, "hole_barrier_eV": 0.58, "interface_energy_J_per_m2": 4.3, "k_mesh": [4, 4, 1], "largest_force_eV_per_angstrom": 0.239, "relaxation_settled": true, "thickest_mixed_layer_angstrom": 0.0, "contact_atoms": 36, "contact_atoms_over_3.6_angstrom_from_the_semiconductors": 20, "structure_from_the_learned_potential": {"lattice_angstrom": [[0.0, 7.121, 0.0], [-7.553, 0.0, 0.0], [-3.156, -1.83, 28.363]], "species": ["Ir", "Ir", "Ir", "Ir", "Sn", "Sn", "Sn", "Sn", "Ir", "Ir", "Ir", "Ir", "C", "C", "C", "C", "C", "C", "C", "C", "C", "C", "C", "C", "C", "C", "C", "C", "C", "C", "C", "C", "C", "C", "C", "C", "C", "C", "C", "C", "C", "C", "C", "C", "C", "C", "C", "C", "C", "C", "C", "C", "C", "C", "C", "C", "C", "C", "C", "C", "C", "C", "C", "C", "C", "C", "C", "C", "C", "C", "C", "C", "C", "C", "C", "C", "C", "C", "C", "C", "C", "C", "C", "C", "C", "C", "C", "C", "C", "C", "C", "C", "C", "C", "C", "C", "C", "C", "C", "C", "C", "C", "C", "C", "C", "C", "C", "C", "C", "C", "C", "C", "C", "C", "C", "C", "C", "C", "C", "C", "C", "C", "C", "C", "C", "C", "C", "C", "C", "C", "C", "C", "C", "C", "C", "C", "C", "C", "C", "C", "C", "C", "C", "C", "C", "C", "C", "C", "C", "C", "C", "C", "C", "C", "C", "C", "Ir", "Ir", "Ir", "Ir", "Sn", "Sn", "Sn", "Sn", "Ir", "Ir", "Ir", "Ir", "Sn", "Sn", "Sn", "Sn", "Ir", "Ir", "Ir", "Ir", "Sn", "Sn", "Sn", "Sn"], "cartesian_positions_angstrom": [[-0.263, 0.574, -11.348], [-2.241, 4.148, -11.362], [-3.918, 0.359, -11.34], [-6.186, 3.915, -11.316], [-5.696, 1.554, -9.894], [-4.368, 5.124, -9.928], [-2.139, 1.947, -9.891], [-0.4, 5.507, -9.867], [-2.35, 4.313, -8.459], [-0.192, 0.744, -8.462], [-3.544, 0.131, -8.46], [-6.536, 3.695, -8.464], [-3.766, 1.779, -7.037], [-6.314, 5.34, -7.037], [-5.108, 2.583, -6.995], [-4.971, 6.142, -6.993], [-2.494, 2.684, -6.981], [-0.042, 6.237, -6.974], [-1.343, 5.424, -6.897], [-1.198, 1.863, -6.913], [-3.723, 5.308, -6.856], [-6.357, 1.751, -6.866], [-2.587, 6.254, -6.829], [-7.501, 2.688, -6.842], [-5.057, 3.536, -5.713], [-5.025, 7.109, -5.718], [-3.788, 0.914, -5.691], [-6.29, 4.469, -5.688], [-6.305, 0.835, -5.677], [-1.279, 4.462, -5.664], [-0.009, 7.101, -5.662], [-2.515, 3.537, -5.669], [-3.776, 4.382, -5.673], [-1.253, 0.908, -5.672], [-2.534, 0.056, -5.646], [-7.55, 3.605, -5.651], [-5.04, 2.665, -4.413], [-3.785, 1.776, -4.417], [-6.279, 5.346, -4.418], [-5.021, 6.231, -4.419], [-0.001, 6.224, -4.399], [-6.287, 1.766, -4.404], [-2.515, 2.664, -4.409], [-3.776, 5.327, -4.409], [-1.265, 5.348, -4.398], [-2.522, 6.242, -4.399], [-7.544, 2.679, -4.39], [-1.251, 1.783, -4.395], [0.0, 0.0, -3.147], [-1.259, 4.451, -3.147], [0.0, 3.561, -3.147], [-1.259, 0.89, -3.147], [-5.036, 0.0, -3.147], [-6.294, 4.451, -3.147], [-5.036, 3.561, -3.147], [-6.294, 0.89, -3.147], [-2.518, 0.0, -3.147], [-3.777, 4.451, -3.147], [-2.518, 3.561, -3.147], [-3.777, 0.89, -3.147], [-6.294, 1.78, -1.888], [0.0, 6.231, -1.888], [-6.294, 5.341, -1.888], [0.0, 2.67, -1.888], [-3.777, 1.78, -1.888], [-5.036, 6.231, -1.888], [-3.777, 5.341, -1.888], [-5.036, 2.67, -1.888], [-1.259, 1.78, -1.888], [-2.518, 6.231, -1.888], [-1.259, 5.341, -1.888], [-2.518, 2.67, -1.888], [-5.036, 3.561, -0.629], [-6.294, 0.89, -0.629], [-5.036, 0.0, -0.629], [-6.294, 4.451, -0.629], [-2.518, 3.561, -0.629], [-3.777, 0.89, -0.629], [-2.518, 0.0, -0.629], [-3.777, 4.451, -0.629], [0.0, 3.561, -0.629], [-1.259, 0.89, -0.629], [0.0, 0.0, -0.629], [-1.259, 4.451, -0.629], [-3.777, 5.341, 0.629], [-5.036, 2.67, 0.629], [-3.777, 1.78, 0.629], [-5.036, 6.231, 0.629], [-1.259, 5.341, 0.629], [-2.518, 2.67, 0.629], [-1.259, 1.78, 0.629], [-2.518, 6.231, 0.629], [-6.294, 5.341, 0.629], [-7.553, 2.67, 0.629], [-6.294, 1.78, 0.629], [-7.553, 6.231, 0.629], [-2.518, 0.0, 1.888], [-3.777, 4.451, 1.888], [-2.518, 3.561, 1.888], [-3.777, 0.89, 1.888], [0.0, 0.0, 1.888], [-1.259, 4.451, 1.888], [0.0, 3.561, 1.888], [-1.259, 0.89, 1.888], [-5.036, 0.0, 1.888], [-6.294, 4.451, 1.888], [-5.036, 3.561, 1.888], [-6.294, 0.89, 1.888], [-1.259, 1.78, 3.147], [-2.518, 6.231, 3.147], [-1.259, 5.341, 3.147], [-2.518, 2.67, 3.147], [-6.294, 1.78, 3.147], [-7.553, 6.231, 3.147], [-6.294, 5.341, 3.147], [-7.553, 2.67, 3.147], [-3.777, 1.78, 3.147], [-5.036, 6.231, 3.147], [-3.777, 5.341, 3.147], [-5.036, 2.67, 3.147], [-0.003, 3.55, 4.384], [-6.301, 4.446, 4.398], [-7.556, 0.002, 4.398], [-5.037, 7.109, 4.401], [-6.294, 0.88, 4.403], [-2.528, 0.008, 4.413], [-3.766, 4.446, 4.407], [-5.038, 3.565, 4.398], [-3.781, 0.893, 4.396], [-1.258, 4.455, 4.395], [-2.507, 3.564, 4.417], [-1.269, 0.882, 4.417], [-5.027, 6.174, 5.641], [-0.013, 2.622, 5.636], [-6.303, 5.323, 5.672], [-1.255, 5.395, 5.656], [-6.286, 1.766, 5.672], [-7.55, 6.246, 5.665], [-3.788, 1.834, 5.665], [-5.045, 2.694, 5.661], [-3.764, 5.324, 5.681], [-1.277, 1.767, 5.677], [-2.526, 6.246, 5.701], [-2.512, 2.685, 5.702], [-4.984, 7.099, 6.821], [-0.06, 3.542, 6.823], [-3.842, 0.915, 6.854], [-1.198, 4.486, 6.847], [-6.226, 0.809, 6.907], [-6.368, 4.371, 6.91], [-5.068, 3.551, 6.974], [-7.524, 7.115, 6.974], [-2.587, 0.092, 6.976], [-2.449, 3.648, 6.972], [-1.244, 0.901, 7.026], [-3.792, 4.455, 7.03], [-1.022, 2.557, 8.457], [-4.017, 6.114, 8.456], [-5.208, 1.914, 8.455], [-7.388, 5.477, 8.46], [-7.173, 0.724, 9.856], [-5.422, 4.285, 9.87], [-1.87, 4.682, 9.906], [-3.206, 1.116, 9.946], [-1.376, 2.318, 11.311], [-3.667, 5.866, 11.332], [-5.346, 2.093, 11.36], [-7.294, 5.652, 11.341], [-3.439, 3.461, 12.683], [-1.589, 7.077, 12.646], [-7.186, 3.49, 12.841], [-5.462, 6.991, 12.861], [-5.362, 2.203, 14.183], [-3.374, 5.757, 14.139], [-1.588, 2.195, 14.18], [-7.35, 5.775, 14.22], [-3.544, 0.918, 15.534], [-1.582, 4.442, 15.701], [-7.286, 0.942, 15.682], [-5.26, 4.543, 15.5]]}, "structure_relaxed_in_r2scan": {"lattice_angstrom": [[0.0, 7.121, 0.0], [-7.553, 0.0, 0.0], [-3.118, -1.788, 28.299]], "species": ["Ir", "Ir", "Ir", "Ir", "Sn", "Sn", "Sn", "Sn", "Ir", "Ir", "Ir", "Ir", "C", "C", "C", "C", "C", "C", "C", "C", "C", "C", "C", "C", "C", "C", "C", "C", "C", "C", "C", "C", "C", "C", "C", "C", "C", "C", "C", "C", "C", "C", "C", "C", "C", "C", "C", "C", "C", "C", "C", "C", "C", "C", "C", "C", "C", "C", "C", "C", "C", "C", "C", "C", "C", "C", "C", "C", "C", "C", "C", "C", "C", "C", "C", "C", "C", "C", "C", "C", "C", "C", "C", "C", "C", "C", "C", "C", "C", "C", "C", "C", "C", "C", "C", "C", "C", "C", "C", "C", "C", "C", "C", "C", "C", "C", "C", "C", "C", "C", "C", "C", "C", "C", "C", "C", "C", "C", "C", "C", "C", "C", "C", "C", "C", "C", "C", "C", "C", "C", "C", "C", "C", "C", "C", "C", "C", "C", "C", "C", "C", "C", "C", "C", "C", "C", "C", "C", "C", "C", "C", "C", "C", "C", "C", "C", "Ir", "Ir", "Ir", "Ir", "Sn", "Sn", "Sn", "Sn", "Ir", "Ir", "Ir", "Ir", "Sn", "Sn", "Sn", "Sn", "Ir", "Ir", "Ir", "Ir", "Sn", "Sn", "Sn", "Sn"], "cartesian_positions_angstrom": [[-0.29, 0.56, -11.261], [-2.252, 4.133, -11.292], [-3.852, 0.295, -11.254], [-6.238, 3.861, -11.236], [-5.699, 1.495, -9.878], [-4.379, 5.072, -9.88], [-2.157, 1.934, -9.838], [-0.404, 5.476, -9.825], [-2.35, 4.278, -8.451], [-0.198, 0.712, -8.461], [-3.619, 0.147, -8.48], [-6.45, 3.704, -8.482], [-3.777, 1.782, -7.014], [-6.3, 5.338, -7.015], [-5.121, 2.592, -6.97], [-4.961, 6.151, -6.966], [-2.487, 2.678, -6.965], [-0.039, 6.235, -6.966], [-1.344, 5.405, -6.906], [-1.189, 1.84, -6.912], [-3.722, 5.315, -6.828], [-6.359, 1.754, -6.833], [-2.586, 6.266, -6.831], [-7.497, 2.701, -6.838], [-5.051, 3.537, -5.701], [-5.018, 7.101, -5.7], [-3.785, 0.915, -5.68], [-6.289, 4.467, -5.681], [-6.303, 0.822, -5.67], [-1.274, 4.462, -5.666], [-0.016, 7.103, -5.661], [-2.507, 3.534, -5.658], [-3.768, 4.378, -5.667], [-1.252, 0.907, -5.665], [-2.531, 0.057, -5.645], [-7.546, 3.611, -5.649], [-5.047, 2.664, -4.413], [-3.788, 1.787, -4.414], [-6.288, 5.345, -4.417], [-5.026, 6.218, -4.413], [-0.006, 6.222, -4.404], [-6.294, 1.768, -4.407], [-2.515, 2.658, -4.402], [-3.774, 5.33, -4.409], [-1.265, 5.345, -4.401], [-2.519, 6.239, -4.399], [-7.548, 2.677, -4.398], [-1.251, 1.786, -4.4], [0.0, 0.0, -3.147], [-1.259, 4.451, -3.147], [0.0, 3.561, -3.147], [-1.259, 0.89, -3.147], [-5.036, 0.0, -3.147], [-6.294, 4.451, -3.147], [-5.036, 3.561, -3.147], [-6.294, 0.89, -3.147], [-2.518, 0.0, -3.147], [-3.777, 4.451, -3.147], [-2.518, 3.561, -3.147], [-3.777, 0.89, -3.147], [-6.294, 1.78, -1.888], [0.0, 6.231, -1.888], [-6.294, 5.341, -1.888], [0.0, 2.67, -1.888], [-3.777, 1.78, -1.888], [-5.036, 6.231, -1.888], [-3.777, 5.341, -1.888], [-5.036, 2.67, -1.888], [-1.259, 1.78, -1.888], [-2.518, 6.231, -1.888], [-1.259, 5.341, -1.888], [-2.518, 2.67, -1.888], [-5.036, 3.561, -0.629], [-6.294, 0.89, -0.629], [-5.036, 0.0, -0.629], [-6.294, 4.451, -0.629], [-2.518, 3.561, -0.629], [-3.777, 0.89, -0.629], [-2.518, 0.0, -0.629], [-3.777, 4.451, -0.629], [0.0, 3.561, -0.629], [-1.259, 0.89, -0.629], [0.0, 0.0, -0.629], [-1.259, 4.451, -0.629], [-3.777, 5.341, 0.629], [-5.036, 2.67, 0.629], [-3.777, 1.78, 0.629], [-5.036, 6.231, 0.629], [-1.259, 5.341, 0.629], [-2.518, 2.67, 0.629], [-1.259, 1.78, 0.629], [-2.518, 6.231, 0.629], [-6.294, 5.341, 0.629], [-7.553, 2.67, 0.629], [-6.294, 1.78, 0.629], [-7.553, 6.231, 0.629], [-2.518, 0.0, 1.888], [-3.777, 4.451, 1.888], [-2.518, 3.561, 1.888], [-3.777, 0.89, 1.888], [0.0, 0.0, 1.888], [-1.259, 4.451, 1.888], [0.0, 3.561, 1.888], [-1.259, 0.89, 1.888], [-5.036, 0.0, 1.888], [-6.294, 4.451, 1.888], [-5.036, 3.561, 1.888], [-6.294, 0.89, 1.888], [-1.259, 1.78, 3.147], [-2.518, 6.231, 3.147], [-1.259, 5.341, 3.147], [-2.518, 2.67, 3.147], [-6.294, 1.78, 3.147], [-7.553, 6.231, 3.147], [-6.294, 5.341, 3.147], [-7.553, 2.67, 3.147], [-3.777, 1.78, 3.147], [-5.036, 6.231, 3.147], [-3.777, 5.341, 3.147], [-5.036, 2.67, 3.147], [-0.001, 3.55, 4.401], [-6.299, 4.443, 4.399], [-7.547, 0.009, 4.406], [-5.032, 7.11, 4.403], [-6.287, 0.883, 4.401], [-2.526, 0.007, 4.416], [-3.765, 4.44, 4.411], [-5.039, 3.567, 4.403], [-3.776, 0.899, 4.405], [-1.256, 4.46, 4.404], [-2.504, 3.566, 4.416], [-1.266, 0.882, 4.417], [-5.025, 6.171, 5.65], [-0.009, 2.615, 5.653], [-6.307, 5.321, 5.664], [-1.249, 5.406, 5.668], [-6.28, 1.762, 5.668], [-7.54, 6.252, 5.666], [-3.786, 1.849, 5.668], [-5.049, 2.694, 5.661], [-3.764, 5.316, 5.675], [-1.265, 1.757, 5.681], [-2.533, 6.249, 5.702], [-2.5, 2.688, 5.703], [-4.972, 7.085, 6.834], [-0.06, 3.531, 6.839], [-3.836, 0.916, 6.833], [-1.199, 4.475, 6.831], [-6.214, 0.823, 6.91], [-6.37, 4.389, 6.913], [-5.067, 3.556, 6.966], [-7.518, 7.118, 6.971], [-2.595, 0.082, 6.963], [-2.439, 3.638, 6.968], [-1.256, 0.892, 7.016], [-3.78, 4.452, 7.011], [-1.112, 2.526, 8.484], [-3.938, 6.083, 8.478], [-5.201, 1.953, 8.449], [-7.358, 5.517, 8.464], [-7.148, 0.756, 9.821], [-5.396, 4.293, 9.838], [-1.852, 4.734, 9.884], [-3.174, 1.152, 9.88], [-1.317, 2.363, 11.237], [-3.702, 5.932, 11.256], [-5.299, 2.094, 11.293], [-7.257, 5.674, 11.26], [-3.404, 3.492, 12.642], [-1.575, 7.119, 12.59], [-7.158, 3.53, 12.833], [-5.43, 6.998, 12.904], [-5.339, 2.22, 14.15], [-3.287, 5.747, 14.121], [-1.556, 2.219, 14.149], [-7.383, 5.812, 14.18], [-3.512, 0.914, 15.46], [-1.542, 4.438, 15.71], [-7.268, 0.946, 15.662], [-5.241, 4.563, 15.399]]}}], "notes_on_the_results": {"notes": ["at hole barriers under 0.59 eV the Fermi level is inside r²SCAN's own valence band, whose holes may hold the barrier up", "the search could add or remove atoms at the chemical potentials given, as if from a reservoir, and the interface energy includes what that gained; had the two crystals been their only source, with pure elements left over, the same cells would give 4.48 J/m², or less if those elements reacted in turn"]}, "run_times": ["structure search with the learned potential PET-MAD (180 atoms): 1,763 s on 16 vCPUs (AMD EPYC).", "r²SCAN relaxation in our DFT code (180 atoms): 232 s on 16 vCPUs (AMD EPYC).", "r²SCAN single point in our DFT code (180 atoms): 319 s on 16 vCPUs (AMD EPYC)."]}